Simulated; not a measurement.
{"formula": "CsCu2I3", "space_group": "Cmcm", "property": "band gap under pressure", "method": {"name": "r²SCAN+rVV10, from cells of slightly less and more volume with the shape and atoms relaxed, at 0 K", "program": "dft", "known_error": "In our tests of r²SCAN on nine mostly stiff crystals without moments, the gap's dE/d ln V was on average 1.0 eV from the measured one and its dE/dP 7 meV per GPa, though a soft crystal's error per GPa can be many times that."}, "notes": ["The slopes leave out spin–orbit coupling, which can change them.", "The remaining notes are on the crystal's structure and ground state.", "r²SCAN binds monovalent Cu in halides too weakly against divalent Cu and the metal, by 0.3 to 0.5 eV for each Cu atom in our tests against measurement. So it makes the real CuCl, CuBr and CuI unstable, and halides with less Cu too stable.", "r²SCAN+rVV10 puts Cu's and Ag's filled d levels too high, so such a compound's gap is typically 1 to 2 eV too narrow, and can close."], "caution": "Some of these results are doubtful; see the notes after them.", "structure": {"cell": {"a": 10.077, "b": 13.066, "c": 6.178}, "sites": [["Cs", "4c", 0, 0.1625, 0.25], ["Cu", "8e", 0.3709, 0, 0], ["I", "4c", 0, 0.63, 0.25], ["I", "8g", 0.2219, 0.8846, 0.25]], "relaxed_in": "r²SCAN+rVV10", "starting_structure": "a measured one from the Crystallography Open Database"}, "values": {"gap_slope_with_pressure_meV_per_GPa": 57.7, "gap_slope_with_log_volume_eV": -1.0, "least_direct_gap_slope_with_log_volume_eV": -1.0, "hydrostatic_bulk_modulus_GPa": 17.3}, "ground_state": {"method": "r²SCAN+rVV10", "program": "dft", "energy_above_hull_meV_per_atom": 6, "band_gap_eV": 2.35, "band_gap_with_spin_orbit_eV": 2.28, "magnetic_order": "none"}, "notes_on_the_results": {"notes": ["With 2% less and more volume (steps of 0.02 in ln V), and the shape and atoms relaxed, the pressure changes by +0.37 and −0.32 GPa, which is a bulk modulus of 17.3 GPa. Each 1% of volume changes a by 0.14%, b by 0.48% and c by 0.38%.", "The r²SCAN+rVV10 gap changes by +20 meV when squeezed and by −20 meV when stretched, so dE/d ln V is −1.00 eV and dE/dP is 57.7 meV per GPa.", "The gap stays direct, so the least direct gap has nearly the same slope.", "A small strain leads to a lower energy, so the structure may be unstable, and these results are for it with its symmetry kept.", "A slope of under 1 eV in the volume is within the method's error, so even its sign is unsure."]}, "run_times": {"this_property": ["r²SCAN+rVV10 relaxation in a fixed cell, 8 runs (12 atoms, 90 k-points): from 6 s (1 step) to 63 s (4 steps) on 16 vCPUs, summing to 2.2 min.", "r²SCAN+rVV10 single point with band energies, 3 runs (12 atoms, 24 k-points, bands at 38 k-points): 7 to 9 s each on 16 vCPUs (AMD EPYC), summing to 25 s.", "Together these used 41 vCPU-minutes."]}}